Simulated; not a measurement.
{"formula": "Li8ScO6", "space_group": "R-3", "property": "relaxed structure and formation energy", "method": {"name": "r²SCAN", "program": "dft", "known_error": "On oxides and halides in our tests, it missed measured formation enthalpies by 0.07 eV per atom and volumes by 1% on average. Its competing phases and elements may have used any of our builds. Put on one zero, their energies agreed within 0.13 meV per atom in nine of ten, but about one magnetic run in fifty ended in another state."}, "notes": ["A learned potential took the relaxation's first steps, and DFT finished it. No distortion of lower symmetry was looked for, except any that an order of spins or orbitals brings, so the crystal may be unstable against one.", "The hull is built from a list of measured and predicted phases of these elements, in the same method. Most of those were relaxed by a learned potential and then loosely by DFT, which in a few left the potential's cell as it was.", "In our tests the cohesive energies of 22 transition metals missed by 0.4 eV per atom on average, and a compound carries its elements' errors in proportion.", "The states at the Fermi level are averaged over about 0.1 eV.", "A label such as Li1 counts that element's sites, in the structure's order.", "The formation energy is relative to bcc Li, hcp Sc (ferromagnetic in r²SCAN, unlike the real metal; the moments lower that metal by about 40 meV per Sc atom) and O₂ molecules.", "Our list of phases has no other structure of this formula, so none was compared."], "caution": "Some of these results are doubtful; see the notes after them.", "structure": {"cell": {"a": 5.435, "c": 15.306}, "sites": [["Li", "6c", 0, 0, 0.3413], ["Li", "18f", 0.0138, 0.3655, 0.8797], ["Sc", "3a", 0, 0, 0], ["O", "18f", 0.0089, 0.3195, 0.0816]], "relaxed_in": "r²SCAN", "before_relaxation": {"source": "a calculated one from the Open Quantum Materials Database", "space_group": "R-3", "cell": {"a": 5.439, "c": 15.294}, "sites": [["Li", "6c", 0, 0, 0.3403], ["Li", "18f", 0.0135, 0.3649, 0.8796], ["Sc", "3a", 0, 0, 0], ["O", "18f", 0.0084, 0.3197, 0.0813]]}}, "values": {"formation_energy_eV_per_atom": -2.188, "energy_above_hull_meV_per_atom": 71, "cohesive_energy_eV_per_atom": 4.43, "band_gap_eV": 0.0, "states_at_fermi_level_per_eV_per_atom": 0.46, "unenhanced_sommerfeld_coefficient_mJ_per_K2_per_mol_of_atoms": 1.1, "density_g_per_cm3": 2.5, "volume_Å3_per_atom": 8.7, "magnetic_order": "ferromagnetic", "kind_of_order_is_decided_in_this_method": true, "net_moment_μB_per_formula_unit": 1.0, "dimensions_of_bonding": 3, "is_polar": false, "nearest_neighbours_Å": {"Li–O": 1.87, "Sc–O": 2.12}, "neighbours": {"Li1": "6 O (3 at 2.15 and 3 at 2.34 Å) [LiO₆ octahedron, angles 85 to 95°]", "Li2": "4 O at 1.87 to 2.01 Å [LiO₄ tetrahedron, angles 100 to 120°]", "Sc": "6 O at 2.12 Å [ScO₆ octahedron]", "O": "6 Li at 1.87 to 2.34 Å and 1 Sc at 2.12 Å"}, "shortest_distances_of_other_pairs_Å": {"Li–Li": 2.3, "Li–Sc": 2.68}, "lowest_mixture_of_other_formulas": [{"formula": "Li2O", "space_group": "Fm-3m", "share_of_atoms": 0.6, "formation_energy_eV_per_atom": -1.982, "structure_is_from": "the Materials Project"}, {"formula": "LiScO2", "space_group": "I4_1/amd", "share_of_atoms": 0.267, "formation_energy_eV_per_atom": -3.247, "structure_is_from": "the Materials Project"}, {"formula": "Li2O2", "space_group": "P6_3/mmc", "share_of_atoms": 0.133, "formation_energy_eV_per_atom": -1.528, "structure_is_from": "the Materials Project"}], "energy_above_that_mixture_meV_per_atom": 71}, "notes_on_the_results": {"notes": ["Through its 6 O, Li1 shares edges with 9 Li and 3 Sc, and corners with 12 Li (Li–O–Li 121 to 163°). Through its 4 O, Li2 shares edges with 5 Li and 1 Sc, and corners with 10 Li (Li–O–Li 101 to 163°) and 2 Sc. Through its 6 O, Sc shares edges with 12 Li, and corners with 12 Li.", "The relaxed crystal is itself among the listed phases, one from OQMD.", "DFT often gives a metal weak moments that the real one lacks, so this one's may not be real.", "Its Fermi level lies about 0.4 eV below a gap of about 5.6 eV, with 1 hole between them for every 15 atoms. The crystal's carriers and moments are those of holes in its anions' p bands. A functional without exact exchange spreads such holes too far, and so can a hybrid on the same symmetric structure. A real crystal would probably trap them, on single anions or in bonds between two, and not be a magnetic metal."]}, "run_times": {"relaxation_and_ground_state": ["The learned potential PET-MAD, first guess at the structure, which DFT may not use (15 atoms): 10 s on 4 vCPUs (Intel Xeon).", "r²SCAN single point, 2 runs (15 atoms): 10 s (7×7×7 k-mesh, light settings) and 14 s (81 k-points, spin-polarised) on 4 vCPUs (Intel Xeon).", "r²SCAN single point, 15 runs: from 6 s (15 atoms, 7×7×7 k-mesh, spin-polarised, light settings) to 57 s (30 atoms, 216 k-points, spin-polarised, light settings) on 16 vCPUs, summing to 5.0 min.", "r²SCAN relaxation (15 atoms, 7×7×7 k-mesh, spin-polarised, 5 steps): 10 s on 16 vCPUs (Intel Xeon).", "r²SCAN single point with band energies, 3 runs (15 atoms, 9×9×9 k-mesh, spin-polarised): from 12 s (bands at 41 k-points) to 33 s (bands at 294 k-points) on 16 vCPUs (Intel Xeon), summing to 59 s.", "Together these used 1.7 vCPU-hours."]}}